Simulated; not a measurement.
{"formula": "CdC5ONH5Cl2", "space_group": "C2/c", "property": "refractive index and optical absorption", "method": {"name": "r²SCAN+rVV10 by independent particles, moved to HSE06's gap, without excitons, local fields, phonons or spin–orbit coupling", "program": "dft", "known_error": "In our tests on 54 crystals with direct gaps over 1.2 eV, it missed the refractive index measured below the gap by 3% on average, while Abbe numbers were about a quarter too high, and absorption near the edge was often only half the measured."}, "notes": ["Local fields would lower the index and the absorption most for light polarised perpendicular to its chains.", "Coordinates of k are in the reciprocal axes of the conventional cell.", "The remaining notes are on the crystal's structure and ground state.", "The gap in r²SCAN+rVV10 is typically 20 to 30% too narrow, by our tests."], "values": {"refractive_index_at_long_wavelengths": 1.79, "electronic_permittivity": 3.19, "refractive_index_at_589_nm": 1.83, "refractive_index_at_589_nm_by_polarisation": {"at 22° from a": 1.65, "at 15° from c": 1.85, "along b": 1.97}, "birefringence_at_long_wavelengths": 0.273, "birefringence_at_589_nm": 0.312, "abbe_number": 27, "onset_of_direct_absorption_at_1_per_μm_eV": 5.13, "onset_above_band_gap_eV": 0.56, "onset_of_direct_absorption_at_10_per_μm_eV": 5.17, "direct_absorption_at_589_nm_per_μm": 0, "efficiency_of_an_ideal_solar_cell_0.5_μm_thick_by_direct_absorption_percent": 0.0}, "structure": {"cell": {"a": 9.147, "b": 15.418, "c": 6.68, "beta": 127.26}, "sites": [["N", "4e", 0, 0.3679, 0.25], ["H", "4e", 0, 0.4339, 0.25], ["H", "8f", 0.0885, 0.2031, 0.6323], ["H", "8f", 0.0882, 0.3651, 0.6174], ["Cd", "4a", 0, 0, 0], ["C", "4e", 0, 0.1887, 0.25], ["C", "8f", 0.0478, 0.2367, 0.4633], ["C", "8f", 0.0486, 0.3252, 0.4585], ["O", "4e", 0, 0.105, 0.25], ["Cl", "8f", 0.2453, 0.0612, 0.9562]], "relaxed_in": "r²SCAN+rVV10", "starting_structure": "a measured one from the Crystallography Open Database"}, "ground_state": {"method": "r²SCAN+rVV10", "program": "dft", "energy_above_hull_meV_per_atom": 171, "magnetic_order": "none"}, "notes_on_the_results": {"notes": ["Every transition is moved up by 0.81 eV, which makes the least direct gap 4.62 eV, as in HSE06. The band gap in HSE06 is 4.57 eV, and without phonons nothing is absorbed between the two.", "The transition across r²SCAN+rVV10's least direct gap, at a point near k = (0.36, 1, −0.38), is forbidden or nearly so: its Kane energy 2|p|²/m is under 0.01 eV. The first transition at that point whose mean Kane energy is 1 eV or more lies 0.58 eV higher.", "Direct absorption that is under 1 per μm, but can still matter in a thick piece, begins at the least direct gap of 4.62 eV.", "Some polarisation reaches 1 per μm at 4.72 eV, and at 5.18 eV all of them do, a spread of 0.45 eV. The first polarisation lies nearly perpendicular to the ab plane and the last at 7° from a, 73° apart. In between, the strongest absorption falls back to 1.6 per μm, at 5.12 eV.", "Up to 12 eV, the mean ε₂, smoothed, has peaks of 7.2 at 5.3 eV, 3.7 at 6.4 eV, 2.9 at 8.7 eV and 2.6 at 10.3 eV.", "The onsets share the error of HSE06's gap. In our tests on crystals other than halides to which it gave 4 to 6 eV, HSE06 missed 14 measured band gaps by 0.4 eV on average, nearly always too narrow, and 28 edges of absorption by as much, either way."]}, "run_times": {"this_property": ["HSE06 single point with band energies (30 atoms, 16 k-points, bands at 4 k-points): 27 s on 16 vCPUs (AMD EPYC).", "r²SCAN+rVV10 single point with independent-particle optics, 2 runs (30 atoms, 54 k-points): 21 s (1 k-point for the optics, 50 empty bands) and 2.9 min (84 empty bands) on 16 vCPUs (AMD EPYC).", "Together these used 59 vCPU-minutes."]}}